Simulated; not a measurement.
{"formula": "Ag3SbS4", "space_group": "Pmn2_1", "property": "phonon spectrum", "method": {"name": "harmonic phonons by finite displacements in r²SCAN", "program": "The DFT code for the forces and phonopy 4.13 for the interpolation, with our own scripts for the force constants and sums", "known_error": "In our tests of r²SCAN on insulators without moments, the highest optical frequency at Γ, without any longitudinal shift, was typically 1.3% from the measured one (91 crystals) and the entropy at 298 K 1.2% (62), with nine in ten within about 6 and 4%, but one soft polar mode was 30% too low."}, "notes": ["The force constants are from frozen waves at 8 distinct wavevectors, on a superlattice that is at least 13 Å across.", "The LO–TO splitting is from Born charges and ε∞ found by perturbation theory with r²SCAN.", "The optical frequencies at Γ are without the shift of the longitudinal modes.", "The sums over the modes are given whether or not the crystal survives to each temperature, and leave out anharmonicity and thermal expansion.", "An instability between the calculated wavevectors could be missed, as could a weak one to a uniform strain.", "The Debye temperature is that of a Debye spectrum with the same mean frequency, and can lie far from the usual one, which rests on the sound waves.", "The dispersion's lines are in the reciprocal axes of the conventional cell, and run from Γ up to the wave that doubles the primitive cell. A point with * is interpolated, which is least sure for the lowest branches, and can make a real mode imaginary. At ζ = 0 the longitudinal modes have their shift for that direction.", "Wavevectors q are in the reciprocal axes of the conventional cell.", "The values leave out spin–orbit coupling.", "The remaining notes are on the crystal's structure and ground state.", "r²SCAN puts Cu's and Ag's filled d levels too high, so such a compound's gap is typically 0.6 to 1.1 eV too narrow, and can close."], "values": {"has_imaginary_modes": false, "highest_frequency_cm-1": 366, "optical_frequencies_at_gamma_cm-1": [26, 26, 29, 29, 34, 38, 42, 43, 53, 57, 58, 58, 60, 62, 81, 99, 99, 99, 107, 118, 120, 177, 187, 192, 193, 197, 204, 207, 209, 215, 220, 222, 225, 232, 238, 239, 241, 327, 329, 335, 342, 344, 349, 349, 353], "highest_longitudinal_frequency_at_gamma_cm-1": 364, "frequencies_at_zone_boundary_cm-1": {"q = (1/2, 1/2, 0)": [21, 21, 28, 28, 30, 30, 40, 40, 42, 42, 53, 53, 58, 58, 65, 65, 79, 79, 100, 100, 104, 104, 116, 116, 182, 182, 198, 198, 203, 203, 212, 212, 219, 219, 226, 226, 230, 230, 234, 234, 325, 325, 344, 344, 347, 347, 359, 359], "q = (0, 1/2, 0)": [23, 23, 23, 30, 30, 31, 33, 33, 34, 38, 52, 53, 55, 57, 59, 62, 71, 80, 101, 101, 104, 106, 116, 118, 182, 189, 191, 193, 193, 203, 212, 212, 217, 218, 219, 229, 233, 234, 236, 240, 327, 328, 335, 342, 348, 348, 352, 366], "q = (1/2, 1/2, 1/2)": [23, 23, 30, 30, 32, 32, 36, 36, 39, 39, 55, 55, 56, 56, 58, 58, 91, 91, 106, 106, 109, 109, 113, 113, 188, 188, 198, 198, 209, 209, 214, 214, 216, 216, 221, 221, 228, 228, 233, 233, 326, 326, 347, 347, 349, 349, 355, 355], "q = (1/2, 0, 0)": [25, 25, 27, 27, 28, 28, 36, 36, 44, 44, 53, 53, 57, 57, 64, 64, 71, 71, 98, 98, 106, 106, 116, 116, 183, 183, 195, 195, 204, 204, 210, 210, 222, 222, 224, 224, 230, 230, 238, 238, 326, 326, 342, 342, 350, 350, 357, 357], "q = (1/2, 0, 1/2)": [25, 25, 30, 30, 31, 31, 35, 35, 38, 38, 53, 53, 57, 57, 60, 60, 85, 85, 103, 103, 110, 110, 113, 113, 185, 185, 198, 198, 205, 205, 215, 215, 219, 219, 224, 224, 228, 228, 234, 234, 327, 327, 342, 342, 347, 347, 359, 359], "q = (0, 0, 1/2)": [25, 25, 27, 27, 28, 28, 30, 30, 35, 35, 49, 49, 55, 55, 57, 57, 83, 83, 105, 105, 110, 110, 113, 113, 187, 187, 193, 193, 200, 200, 209, 209, 219, 219, 224, 224, 234, 234, 237, 237, 329, 329, 338, 338, 346, 346, 359, 359], "q = (0, 1/2, 1/2)": [26, 26, 29, 29, 31, 31, 34, 34, 35, 35, 51, 51, 51, 51, 58, 58, 89, 89, 108, 108, 110, 110, 111, 111, 189, 189, 197, 197, 200, 200, 209, 209, 217, 217, 220, 220, 234, 234, 237, 237, 328, 328, 338, 338, 348, 348, 359, 359]}, "dispersion_cm-1": {"(ζ, 0, 0)": {"ζ = 0": [0, 0, 0, 26, 26, 29, 29, 34, 38, 42, 43, 53, 57, 58, 58, 61, 62, 81, 99, 99, 103, 107, 118, 120, 177, 187, 193, 196, 197, 207, 208, 209, 215, 220, 222, 225, 232, 238, 239, 242, 327, 329, 342, 344, 349, 349, 353, 353], "ζ = 1/4*": [14, 15, 26, 29, 29, 31, 35, 36, 39, 41, 44, 53, 57, 59, 60, 61, 64, 79, 97, 101, 102, 107, 117, 118, 183, 185, 188, 198, 202, 207, 209, 210, 216, 221, 224, 226, 231, 236, 238, 240, 326, 328, 342, 342, 349, 351, 353, 356], "ζ = 1/2": [25, 25, 27, 27, 28, 28, 36, 36, 44, 44, 53, 53, 57, 57, 64, 64, 71, 71, 98, 98, 106, 106, 116, 116, 183, 183, 195, 195, 204, 204, 210, 210, 222, 222, 224, 224, 230, 230, 238, 238, 326, 326, 342, 342, 350, 350, 357, 357]}, "(0, ζ, 0)": {"ζ = 0": [0, 0, 0, 26, 26, 29, 29, 34, 38, 42, 43, 53, 57, 58, 58, 60, 62, 82, 99, 99, 104, 107, 118, 120, 177, 187, 192, 193, 201, 204, 207, 214, 215, 220, 222, 225, 232, 239, 239, 241, 327, 329, 335, 342, 344, 349, 352, 364], "ζ = 1/4*": [15, 16, 26, 27, 30, 31, 32, 37, 39, 41, 41, 53, 55, 56, 59, 60, 63, 82, 100, 103, 103, 107, 117, 119, 180, 188, 191, 194, 195, 203, 210, 213, 215, 219, 221, 227, 232, 237, 238, 240, 327, 329, 335, 342, 345, 348, 352, 365], "ζ = 1/2": [23, 23, 23, 30, 30, 31, 33, 33, 34, 38, 52, 53, 55, 57, 59, 62, 71, 80, 101, 101, 104, 106, 116, 118, 182, 189, 191, 193, 193, 203, 212, 212, 217, 218, 219, 229, 233, 234, 236, 240, 327, 328, 335, 342, 348, 348, 352, 366]}, "(0, 0, ζ)": {"ζ = 0": [0, 0, 0, 26, 26, 29, 29, 34, 38, 42, 43, 53, 57, 58, 59, 60, 62, 81, 99, 99, 99, 109, 118, 120, 177, 187, 192, 193, 197, 204, 209, 215, 216, 220, 224, 225, 234, 238, 239, 241, 327, 329, 335, 342, 344, 349, 353, 364], "ζ = 1/4*": [17, 17, 27, 27, 28, 30, 31, 36, 36, 41, 45, 50, 55, 57, 58, 58, 62, 85, 101, 103, 104, 110, 116, 117, 181, 189, 191, 195, 197, 203, 207, 214, 216, 223, 223, 223, 234, 236, 238, 239, 327, 330, 336, 341, 344, 348, 355, 362], "ζ = 1/2": [25, 25, 27, 27, 28, 28, 30, 30, 35, 35, 49, 49, 55, 55, 57, 57, 83, 83, 105, 105, 110, 110, 113, 113, 187, 187, 193, 193, 200, 200, 209, 209, 219, 219, 224, 224, 234, 234, 237, 237, 329, 329, 338, 338, 346, 346, 359, 359]}}, "density_of_states": {"bin_width_cm-1": 20, "percent_of_modes": [1, 19, 12, 4, 3, 12, 0, 0, 0, 9, 11, 13, 0, 0, 0, 0, 5, 11, 1]}, "mean_frequency_cm-1": 159, "mean_frequency_by_element_cm-1": {"Ag": 65, "Sb": 151, "S": 231}, "debye_temperature_of_the_mean_frequency_K": 304, "widest_gap_cm-1": 83, "branch_groups": [{"branches": 18, "range_cm-1": [0, 91], "kinetic_energy_percent": {"Ag": 80, "S": 11}}, {"branches": 6, "range_cm-1": [97, 120], "kinetic_energy_percent": {"Sb": 46, "Ag": 38, "S": 16}}, {"branches": 16, "range_cm-1": [177, 242], "kinetic_energy_percent": {"S": 90}}, {"branches": 8, "range_cm-1": [325, 366], "kinetic_energy_percent": {"S": 83, "Sb": 17}}], "zero_point_energy_meV_per_atom": 29.5, "vibrational_free_energy_meV_per_atom": {"50 K": 27, "100 K": 20, "200 K": -6, "298 K": -43, "600 K": -199, "1000 K": -466}, "vibrational_entropy_J_per_K_mol_atoms": {"50 K": 9.2, "100 K": 18.3, "200 K": 31.6, "298 K": 40.6, "600 K": 57.4, "1000 K": 70.0}, "isochoric_heat_capacity_J_per_K_mol_atoms": {"50 K": 10.3, "100 K": 16.3, "200 K": 21.6, "298 K": 23.3, "600 K": 24.5, "1000 K": 24.8}, "isochoric_specific_heat_at_298_K_J_per_g_K": 0.325, "mean_on_site_force_constant_N_per_m": {"Ag": 42, "Sb": 255, "S": 115}, "rms_displacement_along_one_axis_at_298_K_Å": {"Ag": 0.209, "Sb": 0.119, "S": 0.153}, "rms_displacement_along_one_axis_at_0_K_Å": {"Ag": 0.059, "Sb": 0.04, "S": 0.058}, "rms_displacement_by_axis_at_298_K_Å": {"Ag": {"a": 0.218, "b": 0.208, "c": 0.2}, "Sb": {"a": 0.118, "b": 0.121, "c": 0.118}, "S": {"a": 0.154, "b": 0.156, "c": 0.149}}}, "structure": {"cell": {"a": 8.063, "b": 7.106, "c": 6.762}, "sites": [["Ag", "2a", 0, 0.1532, 0], ["Ag", "4b", 0.2424, 0.3209, 0.4792], ["Sb", "2a", 0, 0.8233, 0.4928], ["S", "2a", 0, 0.1339, 0.6206], ["S", "2a", 0, 0.8206, 0.1428], ["S", "4b", 0.2404, 0.6618, 0.6065]], "relaxed_in": "r²SCAN", "starting_structure": "a calculated one from the Open Quantum Materials Database"}, "ground_state": {"method": "r²SCAN", "program": "dft", "energy_above_hull_meV_per_atom": 9, "magnetic_order": "none"}, "notes_on_the_results": {"notes": ["The zone's boundary is listed only where a wave doubles the cell. The softest mode there has 84% of its kinetic energy on Ag and 14% on S. Ag moves furthest."]}, "run_times": {"this_property": ["r²SCAN single point, 119 runs: from 23 s (16 atoms, 192 k-points) to 2.6 min (32 atoms, 96 k-points) on 16 vCPUs (AMD EPYC), summing to 2.4 h.", "r²SCAN DFPT permittivity and Born charges with their ground state (16 atoms, 96 k-points, further k-points of its own for the field's response): 9 s on one H100 GPU.", "phonopy, phonon spectrum and thermal properties from given force constants (16 atoms): 3 s on 4 vCPUs (AMD EPYC).", "phonopy, phonon density of states from given force constants (16 atoms): 2 s on 4 vCPUs (AMD EPYC).", "phonopy, phonon dispersion from given force constants (16 atoms): 2 s on 4 vCPUs (AMD EPYC).", "Together these used 38 vCPU-hours and 9 s of an H100."]}}